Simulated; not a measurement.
{"formula": "InO", "space_group": "I4/mmm", "property": "Seebeck coefficient against doping and temperature", "of": {"carriers": "holes"}, "method": {"name": "Boltzmann equation at a constant relaxation time, on HSE06's bands with spin–orbit coupling, as our own script fitted them to its levels and r²SCAN's", "program": "The DFT code and BoltzTraP2 26.3.1"}, "notes": ["BoltzTraP2 interpolated the bands from 198 k-points that symmetry leaves distinct, and misses further points near the edges by about 1 meV.", "Each mass is that of one parabolic band with as many holes and the same conductivity or Seebeck coefficient.", "While one sign of carrier conducts, the coefficient depends on how the relaxation time changes with energy, and not on its length. The second set of values has scattering in proportion to the density of states, which in doped crystals missed measurements by more, nearly always falling short, and sometimes had the wrong sign.", "The highest power factor is sought among the dopings of 10¹⁷ to 10²¹ per cm³ that give the coefficient the carriers' own sign, and leave the Fermi level within 0.5 eV of the gap.", "Doping only moves the Fermi level in the static crystal's bands, which is crude at 10²¹ per cm³. Phonon drag and polarons are left out, and whether the crystal can be so doped or so heated isn't calculated.", "The remaining notes are on the crystal's structure and ground state.", "The gap of an oxide of Zn, Cd, In or tetravalent Sn in r²SCAN is often half the real one."], "caution": "Some of these results are doubtful; see the notes after them.", "values": {"net_doping_per_cm3": [1e+18, 1e+19, 1e+20, 1e+21], "seebeck_coefficient_microvolt_per_K": {"300 K": [530, 333, 148, 34], "600 K": [613, 415, 222, 68], "900 K": [662, 464, 268, 97]}, "seebeck_coefficient_with_scattering_by_density_of_states_microvolt_per_K": {"300 K": [484, 288, 114, 20], "600 K": [571, 374, 184, 42], "900 K": [620, 422, 228, 64]}, "seebeck_coefficient_by_axis_microvolt_per_K": {"a": {"300 K": [562, 365, 180, 54], "600 K": [658, 460, 266, 100], "900 K": [712, 514, 318, 138]}, "c": {"300 K": [528, 331, 147, 32], "600 K": [610, 412, 219, 63], "900 K": [657, 459, 263, 91]}}, "conductivity_over_relaxation_time_1e18_per_ohm_m_s": {"300 K": [0.077, 0.77, 7.1, 51], "600 K": [0.066, 0.66, 6.3, 49], "900 K": [0.059, 0.59, 5.7, 47]}, "conductivity_over_relaxation_time_by_axis_1e18_per_ohm_m_s": {"a": {"300 K": [0.0058, 0.058, 0.62, 8.5], "600 K": [0.0067, 0.068, 0.7, 8.7], "900 K": [0.0075, 0.075, 0.77, 9.0]}, "c": {"300 K": [0.22, 2.2, 20, 140], "600 K": [0.18, 1.8, 18, 130], "900 K": [0.16, 1.6, 16, 120]}}, "undoped_seebeck_coefficient_microvolt_per_K": {"900 K": -346}, "undoped_seebeck_coefficient_with_scattering_by_density_of_states_microvolt_per_K": {"900 K": -892}, "undoped_seebeck_coefficient_by_axis_microvolt_per_K": {"a": {"900 K": -833}, "c": {"900 K": -99}}, "undoped_conductivity_over_relaxation_time_1e18_per_ohm_m_s": {"900 K": 0.00028}, "undoped_conductivity_over_relaxation_time_by_axis_1e18_per_ohm_m_s": {"a": {"900 K": 0.00014}, "c": {"900 K": 0.00055}}, "undoped_carriers_of_each_sign_per_cm3": {"900 K": 1400000000000000.0}, "fermi_level_below_the_valence_band_top_eV": {"300 K": [-0.1, -0.04, 0.04, 0.24], "600 K": [-0.25, -0.13, 0.0, 0.23], "900 K": [-0.43, -0.25, -0.06, 0.22]}, "conductivity_mass_in_electron_masses": {"300 K": [0.36, 0.37, 0.39, 0.56], "600 K": [0.43, 0.43, 0.44, 0.57], "900 K": [0.48, 0.48, 0.49, 0.6]}, "seebeck_mass_in_electron_masses": {"300 K": [1.3, 1.3, 1.3, 1.1], "600 K": [1.3, 1.3, 1.3, 1.2], "900 K": [1.2, 1.2, 1.2, 1.2]}, "highest_power_factor_over_relaxation_time_1e10_W_per_m_K2_s": {"300 K": 16, "600 K": 35, "900 K": 53}, "doping_at_that_power_factor_per_cm3": {"300 K": 9e+19, "600 K": 2e+20, "900 K": 4e+20}, "seebeck_coefficient_at_that_power_factor_microvolt_per_K": {"300 K": 154, "600 K": 160, "900 K": 162}, "gap_of_these_bands_eV": 1.64}, "structure": {"cell": {"a": 3.914, "c": 9.507}, "sites": [["In", "4e", 0, 0, 0.1458], ["O", "4d", 0, 0.5, 0.25]], "relaxed_in": "r²SCAN", "starting_structure": "a calculated one from the Alexandria database"}, "ground_state": {"method": "r²SCAN", "program": "dft", "energy_above_hull_meV_per_atom": 0, "magnetic_order": "none"}, "notes_on_the_results": {"notes": ["The bands are r²SCAN's, corrected by a fit to HSE06's own levels at 65 k-points. Near the edges the fit misses a point that is left out of it by about 1 meV, on average.", "The bands have a gap of 1.64 eV, against a gap of 1.08 eV in r²SCAN with spin–orbit coupling.", "Within 0.3 eV of their top, the valence bands have maxima at the zone-boundary point k = (0, 0, 1) (one valley). Here k is in the reciprocal axes of the conventional cell. Valleys with a barrier of under 15 meV between them count as one.", "The undoped values hang on the gap, and the coefficient above all on the assumption that electrons and holes have the same relaxation time. At 900 K they hold only for a perfect crystal, since a real one's defects can outnumber so few carriers. At 900 K the coefficient can be tens of μV/K off, since the sums count no state over 18 kT from the Fermi level. At 300 and 600 K the gap is too wide for the sums to give them.", "The values without an axis are for grains of all orientations side by side. It can conduct under 5% as well in the plane of a and b as it does at best, so the coefficient there is of little use."], "on_the_method": {"known_error": "In our only tests with gaps over 1 eV in r²SCAN, on three oxides and TiCoSb, whose gaps reach 2.2 eV, it fell short of all 14 measured coefficients, typically by a third."}}, "run_times": {"this_property": ["r²SCAN+SOC single point with band energies, 6 runs (4 atoms, 128 k-points): from 8 s (bands at 16 k-points) to 19 s (bands at 30 k-points) on 4 vCPUs, summing to 71 s.", "Gaussian-process model of a hybrid's correction to the bands, 3 runs: 1 s each on 4 vCPUs, summing to 3 s.", "HSE06+SOC single point with band energies, 2 runs (4 atoms, 147 k-points, light settings): 28 s (bands at 20 k-points) and 36 s (bands at 25 k-points) on 16 vCPUs (AMD EPYC).", "BoltzTraP2, band interpolation and Boltzmann transport (4 atoms, 2 bands, 198 irreducible k-points): 13 s on 4 vCPUs (Intel Xeon).", "BoltzTraP2, band interpolation and search for valleys (4 atoms, 2 bands, 198 irreducible k-points): 13 s on 4 vCPUs (Intel Xeon).", "Together these used 24 vCPU-minutes."]}}